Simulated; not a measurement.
{"formula": "Er6Co2Ga", "space_group": "Immm", "property": "magnetic ground state among collinear orders", "method": {"name": "r²SCAN", "program": "our DFT code", "known_error": "On metals of V to Ni other than oxides and halides in our tests, it told rightly whether a magnet has a net moment or is an antiferromagnet in 82 of 96, made strong magnets' net moments 14% too large on average, and gave moments to 13 of 22 that have no magnetic order. Its competing phases and elements may have used any of our builds. Put on one zero, their energies agreed within 0.13 meV per atom in nine of ten, but about one magnetic run in fifty ended in another state."}, "notes": ["The moments are spins alone, and a site's is that within a sphere whose radius is about 0.4 of its atom's shortest bond.", "A label such as Er1 counts that element's sites, in the structure's order.", "Moments that are too large can reverse the polarisation's sign, as they do in iron.", "Er is calculated as trivalent, with its 4f electrons held in the core, so their moment and levels are left out. Its PAW file is pslibrary's, regenerated with an added f projector that was set by agreement with VASP.", "r²SCAN puts the magnetic metals Cr, Fe and Co too low in energy beside many of their compounds, so one that has been made can seem unstable, most of all where that element is among its competing phases.", "In our tests r²SCAN made most magnetic metals' net moments too large, a few by over half. A weak moment can be several times too large, and even a large one may not be real."], "caution": "Some of these results are doubtful; see the notes after them.", "structure": {"cell": {"a": 9.224, "b": 9.359, "c": 9.703}, "sites": [["Er", "8l", 0, 0.2957, 0.2308], ["Er", "8m", 0.1993, 0, 0.182], ["Er", "8n", 0.2847, 0.316, 0], ["Co", "4g", 0, 0.1218, 0], ["Co", "4i", 0, 0, 0.3878], ["Ga", "2b", 0, 0.5, 0.5], ["Ga", "2d", 0.5, 0, 0.5]], "relaxed_in": "r²SCAN", "starting_structure": "a calculated one from the Materials Project"}, "values": {"magnetic_order_without_4f_moments": "ferrimagnetic", "kind_of_order_is_decided_in_this_method": false, "net_moment_without_4f_moments_μB_per_formula_unit": 0.3, "magnetisation_without_4f_moments_T": 0.017, "site_moments_without_4f_moments_μB": {"Er1": -0.06, "Er2": -0.07, "Er3": -0.06, "Co1": 0.82, "Co2": 0.74}, "spin_polarisation_at_fermi_level_percent_without_4f_moments": -17, "list_of_orders": [{"order": "parallel spins on Co1 and Co2", "energy_meV_per_magnetic_atom": 0}, {"order": "spins opposed in none of the Co1–Co2 pairs at 3.93 Å, half at 5.91 Å, all of the Co1–Co1 pairs at 7.08 Å and half at 7.11 Å", "energy_meV_per_magnetic_atom": 0.4}, {"order": "spins opposed in none of the Co1–Co2 pairs at 3.93 Å, all at 5.91 Å, none of the Co1–Co1 pairs at 7.08 Å and all at 7.11 Å", "energy_meV_per_magnetic_atom": 1.0}]}, "ground_state": {"method": "r²SCAN", "program": "our DFT code", "energy_above_hull_meV_per_atom": 15}, "notes_on_the_results": {"notes": ["By their coarse meshes of k-points, the list's energies can be several meV off.", "The polarisation is averaged over about 0.1 eV, and is negative since it favours the minority spin.", "The magnetic order is undecided, since the lowest states are too close to rank with confidence. One of them has opposed spins and no net moment, and the values are for another. The sites' moments are largely cancelled by an opposed spin that is spread over the other atoms and between them.", "This is the lowest state found from 20 collinear starts. The list's distances and energies, per Co, are from rougher runs with fewer k-points, on the structure relaxed from parallel spins. With the two compared states relaxed and with the full k-points, the best other state whose large spins aren't parallel (spins opposed in all of the Co1–Co1 pairs at 7.08 Å and half at 7.11 Å) lies 1.3 meV per Co higher. The list leaves out further states, from +2.9 up."]}}